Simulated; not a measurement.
{"formula": "NdZnPO", "space_group": "R-3m", "property": "quasiparticle band gap", "method": {"name": "G₀W₀ from r²SCAN with our DFT code's correction for the incomplete basis and the self-energy's off-diagonal terms, without phonons or spin–orbit coupling", "program": "Our DFT code, with the basis correction and the off-diagonal terms from", "known_error": "In our tests on 8 compounds of Zn, G₀W₀ from r²SCAN with the basis correction and the self-energy's diagonal alone missed 4 measured band gaps by 0.3 eV on average (by 11% in the median) and by 0.6 at worst, and was too wide in 3 and too narrow in 1. It lay from 0.13 eV below to 1.20 eV above the 4 measured optical gaps, which excitons can lower, and differed from them by 18% in the median. Spin–orbit coupling was included in those tests. This record also has the off-diagonal terms, which usually narrow the gaps of Zn's oxides. With them and with spin–orbit coupling, in 3 compounds of Zn, G₀W₀ from r²SCAN missed 3 measured band gaps by 0.2 eV on average (by 9% in the median) and by 0.3 at worst, and was too wide in 2 and too narrow in 1."}, "notes": ["Coordinates of k are in the reciprocal axes of the conventional cell.", "The remaining notes are on the crystal's structure and ground state.", "Nd is calculated as trivalent, with its 4f electrons held in the core, so their moment and levels are left out. Its PAW file is pslibrary's, regenerated with an added f projector that was set by agreement with VASP."], "caution": "Some of these results are doubtful; see the notes after them.", "structure": {"cell": {"a": 3.979, "c": 31.129}, "sites": [["Nd", "6c", 0, 0, 0.1186], ["Zn", "6c", 0, 0, 0.3039], ["P", "6c", 0, 0, 0.3853], ["O", "6c", 0, 0, 0.1949]], "relaxed_in": "r²SCAN", "starting_structure": "a calculated one from the Materials Project"}, "values": {"band_gap_eV": 2.22, "gap_type": "direct, or nearly so", "valence_top_at": "zone-boundary point k = (0, 0, 1.5)", "conduction_bottom_at": "zone-boundary point k = (0, 0, 1.5)", "least_direct_gap_eV": 2.22, "numerical_error_eV": 0.25, "quasiparticle_weight_at_valence_top": 0.78, "quasiparticle_weight_at_conduction_bottom": 0.8, "gap_between_the_same_states_in_r²SCAN_eV": 1.57, "gap_between_the_same_states_with_bare_exchange_eV": 7.2}, "ground_state": {"method": "r²SCAN", "program": "our DFT code", "energy_above_hull_meV_per_atom": 0, "band_gap_eV": 1.49, "magnetic_order_without_4f_moments": "none"}, "notes_on_the_results": {"notes": ["Other k-points, in another valley or along a flat band, lie so near an edge in energy that whether the gap is direct is too close to tell. Taken at face value, the conduction band is 0.01 eV higher at the zone-boundary point k = (0, 0.5, 1) than at the zone-boundary point k = (0, 0, 1.5).", "In r²SCAN the conduction-band bottom is at a point near k = (0.31, 0.31, 0), where G₀W₀'s band is too near its own bottom to tell which is lower.", "In r²SCAN, G₀W₀'s two edge states lie 0.08 eV farther apart than r²SCAN's own band edges.", "On 128 k-points, with the screening and the empty bands cut off at 100 eV, G₀W₀'s gap is an unconverged 2.18 eV between the two states that form the edges with the basis correction, but before the bands mix. Extrapolating the mesh, from 50 and 128 points, changes that by −0.01 eV. Our DFT code's own correction for the incomplete basis, taken from two further runs on that finer mesh, one without it and one with it and with the program's own choice of bands and screening cutoff, changes it by +0.07 eV. The self-energy's off-diagonal terms, which let the bands mix, are from one more run on that mesh, and change the gap by −0.03 eV. The numerical error is about ±0.25 eV, mostly from the basis. The basis's share of that error isn't measured for this crystal, but is taken as 40% of the correction, and at least 0.25 eV. That of the mixing isn't estimated, and is left out.", "Where r²SCAN mixes Zn's filled 3d levels into the valence top, the off-diagonal terms can undo part of that and raise the top, though no second code has checked by how much.", "The weights Z, the gaps between the same states and any remark on the bands' order are for the states before they mix.", "The compact d levels of Zn converge very slowly with the basis in GW, so where they form a band edge, the gap rests on our DFT code's correction for that basis, and may be off by a few tenths of an eV. Its accuracy isn't established for Zn, where the error may be larger.", "The 4f electrons of Nd are held in the core, so this is the gap between the other bands, and any 4f level inside it is missed.", "The quasiparticle equation is linearised, but for the off-diagonal terms' effect, which is the difference between its roots with and without them. The weights Z are from the runs without the basis correction.", "Our DFT code gives the quasiparticle levels and their correction for the basis, and our own scripts extrapolate them in k-points and interpolate them onto a denser mesh of k-points.", "The remaining notes are on the crystal's structure and ground state.", "Learned potentials relaxed some other structures of this formula and put them higher, and DFT didn't calculate them, so one may still be lower."]}, "run_times": {"this_property": ["Our DFT code, G₀W₀@r²SCAN quasiparticle energies with their ground state (8 atoms, 50 k-points, 357 bands, 100 eV screening cutoff): 21 s on 4 vCPUs (Intel Xeon).", "Our DFT code, G₀W₀@r²SCAN quasiparticle energies with their ground state (8 atoms, 128 k-points, 357 bands, 100 eV screening cutoff): 19 s on 16 vCPUs (Intel Xeon).", "Our DFT code, r²SCAN single point with band energies (8 atoms, 100 k-points, bands at 22 k-points): 10 s on 4 vCPUs (Intel Xeon).", "Our DFT code, G₀W₀@r²SCAN quasiparticle energies without the basis correction, with their ground state (8 atoms, 128 k-points, 357 bands, 100 eV screening cutoff): 2.6 min on 4 vCPUs (Intel Xeon).", "Our DFT code, G₀W₀@r²SCAN quasiparticle energies with the basis correction, with their ground state (8 atoms, 128 k-points, 222 bands, 100 eV screening cutoff): 2.4 min on 4 vCPUs (Intel Xeon).", "Our DFT code, G₀W₀@r²SCAN quasiparticle energies with the basis correction and off-diagonal terms, with their ground state (8 atoms, 128 k-points, 222 bands, 100 eV screening cutoff): 97 s on 4 vCPUs (Intel Xeon).", "Together these used 34 vCPU-minutes."]}}